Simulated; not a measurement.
{"material": "GaSe-type AlS on H-MoTe₂, antiparallel", "series": ["One layer on H-MoTe₂, antiparallel, on a common lattice: the upper layer changes", "GaSe-type AlS on one layer, antiparallel, on a common lattice: the lower layer changes"], "method": "Plane-wave PAW DFT in VASP, with static nuclei and a dipole correction, for a free-standing stack. It's relaxed in r²SCAN+rVV10 at 380 eV and 12×12 k-points, and again in each of rev-vdW-DF2, optB86b-vdW and LDA, on that method's own lattice. The layers are strained to one lattice, at which their tensions cancel, so there is no moiré. HSE06-D3(BJ) gives single points on the r²SCAN+rVV10 structures, at 350 eV and 9×9 k-points. Levels are generalised Kohn–Sham ones, on the mesh and the lines of symmetry, or for HSE06 on its mesh and at the main method's edges and valleys. Spin–orbit coupling is left out unless it's named, and starts with spin were tried in r²SCAN+rVV10. Each layer's type of structure is assumed, and it may never have been made in that form. The whole upper layer is shifted along the cell's long diagonal, and at each shift only its mean place in the plane is held. Each stacking keeps its symmetry, which in the hollows is threefold. Barriers and stresses are read from a Fourier series through those energies and slopes. Real bilayers switch by moving their walls, so the barrier gives no coercive field. The FFT grids are set by hand, so that compared runs share them, and VASP warns wherever one is under its accurate size.", "definitions": "In the eclipsed stacking the facing anions lie over each other, and the hollow ones are a third and two thirds of the cell's long diagonal from it. A stacking's letters are its planes' sites from the bottom, with capitals for the anions and a space between layers. Two layers are parallel if the sites run the same way from the first plane of each to its second. The binding energy is against the layers alone on the same lattice, per area of one interface, and a spacing is between the facing planes of atoms. The potential's step is the electrostatic potential in the vacuum above less that below, and so is positive where the dipole points up. An electron's vacuum level is that much higher below than above. The polarisation is the dipole per area, which is ε₀ times the step. The moved electrons are those that cross the middle of a gap as the layers are put together.", "known_errors": ["Against measurements, r²SCAN+rVV10's mean absolute error, as a share of their mean, is 16% for the steps of BN's and four dichalcogenides' parallel stacks of 2 to 6 layers (chiefly Wang et al., arXiv:2108.07659, and Cao et al., arXiv:2407.20303; 14 values, mostly too low; 18% in changes between like cases, with 13 of 16 the right way; mark met); 2.8% for a BN bilayer's steps up to 1.7 GPa (arXiv:2609.30491; 5 values, mostly too high; 13% in changes between like cases, with 10 of 10 the right way; mark met); 6% for the splittings at K between the layers of WSe₂ (2 values; 36% in changes between like cases, with 1 of 1 the right way; mark met); 7% for bilayers' shear modes (10 values, mostly too low; 29% in changes between like cases, with 4 of 4 the right way; mark met); 6% for their breathing modes (7 values, mostly too low; 48% in changes between like cases, with 5 of 5 the right way; mark met); 51% for a shear wall's width in WS₂ (Weston et al., arXiv:1911.12664, who don't define it; 1 value, too high; mark missed); 0.3% for hexagonal layers' lattice constants, against their bulk crystals' (11 values, mostly too high; 2.2% in changes between like cases, with 53 of 53 the right way; mark met); 1.6% for the distances between layers' middles, against their bulk crystals' (13 values, mostly too high; 3.4% in changes between like cases, with 67 of 67 the right way; mark met). The marks are our own, and were set beforehand.", "Barriers and binding energies weren't checked against measurements. In an early sample of these bilayers, the bridge's energy differs from the RPA's by 6% (40 cases, and 30% at worst) in r²SCAN+rVV10, and by 77% (40 cases, mostly above, and 124% at worst) in HSE06-D3(BJ). Neither the RPA nor HSE06-D3(BJ) has its own spacings, on which that energy depends steeply.", "The LDA has no long-range dispersion. Its binding energies in an early sample of bilayers differ from r²SCAN+rVV10's by 34% (144 cases, mostly below, and 50% at worst).", "In an early sample, Quantum ESPRESSO differs from VASP by 7% (47 cases, mostly below, and at worst −9.9 against +1.9 mV) in the step, and 11% (56 cases, mostly below, and 18% at worst) in the bridge's energy. Each such percentage is the sum of the differences' sizes over the sum of the values'. A later case can differ by more than the sample's worst.", "A Janus layer's own step differs between the codes through Quantum ESPRESSO's potentials, which were made for PBE. In one MoSSe layer its step is 11% under VASP's with PseudoDojo's and 5% over with SG15's, while harder potentials move VASP's by under 2%.", "Band edges and gaps weren't checked against measurements. These methods' gaps, HSE06's included, are usually under a free layer's quasiparticle gap."], "layers_from_the_bottom": [{"layer": "H-MoTe₂", "structure": "trigonal prismatic (H)", "r²SCAN+rVV10": {"own_lattice_constant_A": 3.536, "strain_percent": 0.3, "size_of_its_own_step_V": 0.0}}, {"layer": "GaSe-type AlS", "structure": "of GaSe's type", "r²SCAN+rVV10": {"own_lattice_constant_A": 3.557, "strain_percent": -0.28, "size_of_its_own_step_V": 0.0}}], "symmetry": "The two hollow stackings aren't related by symmetry, so they can differ in energy, and their dipoles needn't be opposite.", "lattice_constant_A": {"r²SCAN+rVV10": 3.547, "rev-vdW-DF2": 3.545, "optB86b-vdW": 3.54, "LDA": 3.489}, "binding_energy_in_the_lower_hollow_meV_per_A2": {"r²SCAN+rVV10": 17.29, "LDA": 10.4}, "stackings": {"first hollow": {"sites": "AbA BaaB", "spacing_A": {"r²SCAN+rVV10": 3.455, "rev-vdW-DF2": 3.355, "optB86b-vdW": 3.361, "LDA": 3.239}, "potential's_step_mV": {"r²SCAN+rVV10": 60.0, "rev-vdW-DF2": 40.5, "optB86b-vdW": 37.8, "LDA": 29.6, "HSE06-D3(BJ)": 45.4}, "upward_force_left_on_the_upper_layer_eV_per_A_per_cell": {"HSE06-D3(BJ)": -0.115}, "electrons_moved_up_1e12_per_cm2": {"r²SCAN+rVV10": [-1.09]}, "shear_mode_of_rigid_layers_per_cm": {"r²SCAN+rVV10": 17.5, "rev-vdW-DF2": 18.3, "optB86b-vdW": 18.2, "LDA": 20.1}, "breathing_mode_of_rigid_layers_per_cm": {"r²SCAN+rVV10": 32.8, "rev-vdW-DF2": 34.2, "optB86b-vdW": 33.9, "LDA": 34.5}, "gap_eV": {"r²SCAN+rVV10": 0.987, "rev-vdW-DF2": 0.767, "rev-vdW-DF2 with spin–orbit coupling": 0.644, "optB86b-vdW": 0.755, "LDA": 0.716, "HSE06": 1.237}, "valence_and_conduction_edges_against_the_vacuum_above_eV": {"r²SCAN+rVV10": [-5.036, -4.049], "rev-vdW-DF2": [-5.087, -4.32], "rev-vdW-DF2 with spin–orbit coupling": [-4.964, -4.32], "optB86b-vdW": [-5.039, -4.284], "LDA": [-5.157, -4.441], "HSE06": [-5.182, -3.945]}, "their_places": {"r²SCAN+rVV10": ["K, with 100% and 0% on the layers from the bottom", "M, with 3% and 97% on the layers from the bottom"], "rev-vdW-DF2 with spin–orbit coupling": ["K, with 100% and 0% on the layers from the bottom", "M, with 4% and 96% on the layers from the bottom"], "HSE06": ["K, with 100% and 0% on the layers from the bottom", "M, with 3% and 97% on the layers from the bottom"]}}, "second hollow": {"sites": "AbA CbbC", "energy_over_the_first_hollow_meV_per_cell": {"r²SCAN+rVV10": 13.5, "optB86b-vdW": 13.66, "LDA": 21.25, "HSE06-D3(BJ)": 17.87}, "spacing_A": {"r²SCAN+rVV10": 3.516, "rev-vdW-DF2": 3.405, "optB86b-vdW": 3.417, "LDA": 3.331}, "potential's_step_mV": {"r²SCAN+rVV10": 100.3, "rev-vdW-DF2": 84.0, "optB86b-vdW": 80.7, "LDA": 78.2, "HSE06-D3(BJ)": 84.3}, "upward_force_left_on_the_upper_layer_eV_per_A_per_cell": {"HSE06-D3(BJ)": -0.108}, "electrons_moved_up_1e12_per_cm2": {"r²SCAN+rVV10": [-2.12]}, "shear_mode_of_rigid_layers_per_cm": {"r²SCAN+rVV10": 13.7, "rev-vdW-DF2": 14.6, "optB86b-vdW": 14.5, "LDA": 13.9}, "breathing_mode_of_rigid_layers_per_cm": {"r²SCAN+rVV10": 30.0, "rev-vdW-DF2": 31.2, "optB86b-vdW": 31.1, "LDA": 29.0}, "gap_eV": {"r²SCAN+rVV10": 0.927, "rev-vdW-DF2": 0.699, "rev-vdW-DF2 with spin–orbit coupling": 0.572, "optB86b-vdW": 0.689, "LDA": 0.67, "HSE06": 1.182}, "valence_and_conduction_edges_against_the_vacuum_above_eV": {"r²SCAN+rVV10": [-4.987, -4.059], "rev-vdW-DF2": [-5.03, -4.331], "rev-vdW-DF2 with spin–orbit coupling": [-4.903, -4.331], "optB86b-vdW": [-4.984, -4.294], "LDA": [-5.088, -4.417], "HSE06": [-5.135, -3.953]}, "their_places": {"r²SCAN+rVV10": ["K, with 100% and 0% on the layers from the bottom", "M, with 3% and 97% on the layers from the bottom"], "rev-vdW-DF2 with spin–orbit coupling": ["K, with 100% and 0% on the layers from the bottom", "M, with 4% and 96% on the layers from the bottom"], "HSE06": ["K, with 100% and 0% on the layers from the bottom", "M, with 3% and 97% on the layers from the bottom"]}}, "bridge": {"sites": "midway between the hollows", "energy_over_the_first_hollow_meV_per_cell": {"r²SCAN+rVV10": 18.16, "LDA": 23.11, "HSE06-D3(BJ)": 28.54}, "spacing_A": {"r²SCAN+rVV10": 3.578, "LDA": 3.399}, "potential's_step_mV": {"r²SCAN+rVV10": 72.0, "LDA": 43.6, "HSE06-D3(BJ)": 59.4}, "upward_force_left_on_the_upper_layer_eV_per_A_per_cell": {"HSE06-D3(BJ)": -0.106}}, "eclipsed": {"sites": "AbA AccA", "energy_over_the_first_hollow_meV_per_cell": {"r²SCAN+rVV10": 64.99, "optB86b-vdW": 67.23, "LDA": 61.47, "HSE06-D3(BJ)": 109.61}, "spacing_A": {"r²SCAN+rVV10": 4.039, "rev-vdW-DF2": 3.927, "optB86b-vdW": 3.928, "LDA": 3.919}, "potential's_step_mV": {"r²SCAN+rVV10": 33.8, "rev-vdW-DF2": 19.3, "optB86b-vdW": 18.3, "LDA": 1.2, "HSE06-D3(BJ)": 32.1}, "upward_force_left_on_the_upper_layer_eV_per_A_per_cell": {"HSE06-D3(BJ)": -0.089}}}, "sliding_between_the_hollows": {"change_in_the_step_from_the_first_to_the_second_mV": {"r²SCAN+rVV10": 40.3, "rev-vdW-DF2": 43.5, "optB86b-vdW": 42.9, "LDA": 48.7, "HSE06-D3(BJ)": 38.8}, "half_the_change_in_polarisation_pC_per_m": {"r²SCAN+rVV10": 0.179, "rev-vdW-DF2": 0.193, "optB86b-vdW": 0.19, "LDA": 0.215, "HSE06-D3(BJ)": 0.172}, "methods_agree_on_that_change's_sign": "yes", "methods_agree_on_the_lower_hollow": "yes", "barrier_from_the_lower_hollow_meV_per_cell": {"r²SCAN+rVV10": 19.2, "LDA": 25.44}, "barrier_from_the_lower_hollow_meV_per_A2": {"r²SCAN+rVV10": 1.762, "LDA": 2.414}, "barrier_from_the_higher_hollow_meV_per_cell": {"r²SCAN+rVV10": 5.7, "LDA": 4.19}, "largest_shear_stress_out_of_the_lower_hollow_MPa": {"r²SCAN+rVV10": 365.0, "optB86b-vdW": 384.0, "LDA": 479.0}}, "r²SCAN+rVV10_along_the_long_diagonal": {"shift_from_the_eclipsed_stacking_A": [0.0, 1.024, 2.048, 2.56, 3.072, 3.584, 4.096, 5.12], "energy_meV_per_cell": [64.99, 40.41, 0.0, 8.56, 18.16, 17.73, 13.5, 43.3], "spacing_A": [4.039, 3.784, 3.455, 3.509, 3.578, 3.558, 3.516, 3.803], "potential's_step_mV": [33.8, 48.8, 60.0, 63.3, 72.0, 88.5, 100.3, 56.8]}, "r²SCAN+rVV10_structure_in_the_first_hollow": {"cell_A": [[3.0718, -1.7735, 0.0], [3.0718, 1.7735, 0.0], [0.0, 0.0, 26.0]], "fractional_positions": {"Te": "0.0000 0.0000 0.2735; 0.0000 0.0000 0.4115", "Mo": "0.3333 0.3333 0.3425", "S": "0.3333 0.3333 0.5444; 0.3333 0.3333 0.7251", "Al": "0.0000 0.0000 0.5850; 0.0000 0.0000 0.6845"}}, "run_times": ["r²SCAN+rVV10 relaxation in VASP, 15 runs (3 to 7 atoms): 41 to 638 s each on 8 vCPUs (AMD EPYC, Intel Xeon).", "r²SCAN+rVV10 relaxation in VASP, 5 runs (7 atoms): 430 to 757 s each on 16 vCPUs (AMD EPYC, Intel Xeon).", "r²SCAN+rVV10 single point and bands in VASP, 2 runs (7 atoms): 142 to 151 s each on 16 vCPUs (Intel Xeon).", "r²SCAN+rVV10 single points in VASP, 2 runs (7 atoms): 518 to 624 s each on 8 vCPUs (AMD EPYC, Intel Xeon).", "rev-vdW-DF2 relaxation in VASP, 18 runs (3 to 7 atoms): 28 to 1,108 s each on 8 vCPUs (AMD EPYC, Intel Xeon).", "rev-vdW-DF2 single point and bands in VASP, 2 runs (7 atoms): 112 to 116 s each on 8 vCPUs (AMD EPYC).", "rev-vdW-DF2 single point and bands with spin–orbit coupling in VASP, 2 runs (7 atoms): 360 to 655 s each on 16 vCPUs (Intel Xeon).", "rev-vdW-DF2 single points in VASP, 2 runs (7 atoms): 244 to 263 s each on 8 vCPUs (AMD EPYC).", "optB86b-vdW relaxation in VASP, 18 runs (3 to 7 atoms): 27 to 528 s each on 8 vCPUs (AMD EPYC, Intel Xeon).", "optB86b-vdW single point and bands in VASP, 2 runs (7 atoms): 128 to 143 s each on 8 vCPUs (AMD EPYC).", "optB86b-vdW single points in VASP, 2 runs (7 atoms): 195 to 313 s each on 8 vCPUs (AMD EPYC).", "LDA relaxation in VASP, 18 runs (3 to 7 atoms): 18 to 369 s each on 8 vCPUs (AMD EPYC, Intel Xeon).", "LDA single point and bands in VASP, 2 runs (7 atoms): 82 to 171 s each on 8 vCPUs (AMD EPYC).", "LDA single points in VASP, 2 runs (7 atoms): 158 to 268 s each on 8 vCPUs (AMD EPYC).", "HSE06-D3(BJ) single point in VASP, 4 runs (7 atoms): 645 to 2,141 s each on 32 vCPUs (AMD EPYC).", "r²SCAN+rVV10 single points with spin in VASP, 2 runs (7 atoms): 264 to 325 s each on 8 vCPUs (AMD EPYC).", "r²SCAN+rVV10 single points of the layers, together and alone, in VASP, 2 runs (7 atoms): 192 to 252 s each on 8 vCPUs (AMD EPYC, Intel Xeon).", "r²SCAN+rVV10 relaxation in VASP (7 atoms): 333 s on 32 vCPUs (AMD EPYC)."]}